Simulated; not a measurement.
{"property": "adsorption energy", "adsorbate": "Htfac", "adsorbate_name": "trifluoroacetylacetone (enol)", "adsorbate_formula": "C5H5F3O2", "surface": "bare Ru(0001)", "series": ["Adsorption of the β-diketones on bare Ru(0001), changing the end groups", "Adsorption of Htfac on the close-packed faces of bare metals, changing the metal", "Adsorption of Htfac on the metals, nitrides and oxides that meet in selective deposition, changing the surface", "Adsorption of Htfac on Ru(0001), changing how the surface is ended"], "definition": "The energy of the slab with one adsorbate, less those of the relaxed clean slab and the free adsorbate, so that a negative one means binding. It has no zero-point, thermal or spin–orbit term.", "method": "Plane-wave PAW DFT, with a dipole correction and Gaussian smearing of 0.2 eV, extrapolated to none. r²SCAN+rVV10 relaxed the slabs at a cutoff of 570 eV with a shifted 2×2 mesh, and their energies are single points with a shifted 3×3 mesh. rev-vdW-DF2 and vdW-DF2 each relaxed the lowest structure and its references again, with no search of its own (so a looser form may be lower in it) and with the slab scaled to its own lattice, at 510 eV (570 for vdW-DF2). The free adsorbate is in a box, at Γ with 0.01 eV of smearing, relaxed from a conformer that the learned potential OrbMol chose. The DFT code's cutoffs are the middle of a smooth edge, and its single points have its search for lower electronic states. The slab's runs have no spin.", "slab": "The slab was cut from the bulk crystal, with 4 atomic layers. The lowest 2 are held at the bulk's places. Its cell has 64 Ru, and one adsorbate on one side, which is 0.99 per nm².", "search": "The learned potential PET-MAD with D3 and another learned potential proposed poses from 240 starts and 48 further moves. DFT took a few steps in 9 trials, and went on to relax 3. The search was for the whole molecule, and didn't look for its reactions, whose products may lie much lower. Starts were put in contact, so a barrier may lie between the gas and a structure here.", "known_errors": "Against 16 measured energies of NH₃ and small organic molecules on Cu, Ag, Au and Pt, r²SCAN+rVV10 failed our check. It missed them by 0.22 eV on average (31% of their mean), always binding too strongly, and changes between like cases by 0.22 eV (42%). The other methods' errors in the energies were 11% in rev-vdW-DF2, 34% in vdW-DF2 and 55% in RPBE (4 cases). None of those adsorbates had F. Against the RPA on its own structures, on Cu, Ru, Mo and TiN, r²SCAN+rVV10 bound molecules more strongly by 0.42 eV on average (44%, in 38 cases), and atoms and radicals by 0.45 eV (12%, in 17). rev-vdW-DF2 did so by 21% and 13%. In 70 random cases, two searches that were at least as thorough as this one differed by over 0.05 eV in five (by up to 1.2 eV, or about 50%), and in a sixth only one of them found a minimum with the molecule whole. So a lower structure is missed in a few per cent or more. In 25 cases, 1.3 to 2 times the area moved the energy by 0.02 eV on average (1%), and 0.19 at most. On ten metallic faces two more held layers moved CO's and O's energies by 0.06 eV on average (2%), and by 0.13 at most.", "adsorption_energy_eV": {"r²SCAN+rVV10": -2.51, "rev-vdW-DF2": -2.07, "vdW-DF2": -0.96}, "agreement": "The 3 functionals agree on the sign. They span 1.55 eV, or 62% of r²SCAN+rVV10's value.", "log10_of_the_desorption_rate_per_s": {"about": "Only an estimate, which takes the binding energy for the barrier. Its prefactor of 1e16 per second is assumed, and could be off by two or three powers of ten. Each 0.1 eV of error in the energy is about another, and r²SCAN+rVV10 mostly binds too strongly, so the true rate is probably higher, and may lie outside the range. A reaction may come first.", "150 °C": {"r²SCAN+rVV10": -14, "range_over_the_functionals": [-14, 5]}, "300 °C": {"r²SCAN+rVV10": -6, "range_over_the_functionals": [-6, 8]}}, "in_r²SCAN+rVV10": {"geometry": {"about": "A bond here is a distance within 0.4 Å of the sum of two covalent radii, or 0.3 Å with H.", "binding": "3 of its C are each bonded to 1 Ru of the surface; 2 of its O are each bonded to 1 Ru of the surface.", "bonds_to_the_surface": {"adsorbate C (which had bonds to 2 C and 1 O) to surface Ru": {"ang": [2.19, 2.33], "bond_index_ICOBI": [0.53, 0.28]}, "adsorbate C (which had bonds to 2 C and 1 H) to surface Ru": {"ang": [2.21], "bond_index_ICOBI": [0.36]}, "adsorbate O (which had bonds to 1 C) to surface Ru": {"ang": [2.13], "bond_index_ICOBI": [0.34]}, "adsorbate O (which had bonds to 1 C and 1 H) to surface Ru": {"ang": [2.14], "bond_index_ICOBI": [0.28]}}, "height_of_its_lowest_C_over_the_outermost_Ru_ang": 2.05, "its_most_changed_bonds_free_and_adsorbed_ang": {"C–O": [[1.307, 1.451], [1.247, 1.344]], "C–C": [[1.361, 1.486], [1.441, 1.427], [1.515, 1.518], [1.497, 1.499]], "C–H": [[1.092, 1.119], [1.086, 1.097], [1.078, 1.086], [1.092, 1.09]]}, "largest_move_in_the_slab_but_for_H_ang": {"Ru": 0.11}, "shortest_distance_to_its_periodic_images_ang": 4.2}, "parts_of_the_energy_eV": {"straining_the_slab": 0.24, "straining_the_adsorbate": 2.52, "between_its_periodic_images_without_the_slab": -0.03, "joining_the_two_in_those_shapes": -5.24}, "rVV10's_term_within_the_whole_eV": -0.84, "bader_charges_e": {"net_on_the_adsorbate's_atoms": -0.88, "at_its_closest_bonds_before_and_after": {"adsorbate C (which had bonds to 2 C and 1 H)": [-0.02, -0.14], "adsorbate O (which had bonds to 1 C)": [-1.18, -1.14], "adsorbate O (which had bonds to 1 C and 1 H)": [-1.17, -1.11], "adsorbate C (which had bonds to 2 C and 1 O)": [0.7, 0.34]}}, "dipole_of_the_free_adsorbate_debye": 3.36, "work_function_clean_and_covered_eV": [5.15, 4.87], "d_band_centre_of_the_clean_site_from_the_fermi_level_eV": {"Ru": -1.59}, "other_relaxed_structures": [{"binding": "3 of its C are each bonded to 1 Ru of the surface; 2 of its O are each bonded to 1 Ru of the surface.", "closest_bonds": ["adsorbate C (which had bonds to 2 C and 1 O) to surface Ru, 2.10 Å", "adsorbate O (which had bonds to 1 C) to surface Ru, 2.05 Å"], "energy_from_the_same_zero_eV": -2.43}], "structure": {"about": "In Å, from the slab's nearest atom, with z along the outward normal.", "cell_ang": [[10.788, 0.0, 0.0], [-5.394, 9.343, 0.0], [0.0, 0.0, 27.0]], "adsorbate": ["C 1.90 1.76 2.63", "C 1.85 0.36 2.10", "O 0.61 -0.17 2.03", "C 3.03 -0.44 2.08", "C 3.06 -1.93 1.98", "O 1.70 -2.44 2.00", "C 3.78 -2.59 3.14", "F 3.79 -3.93 3.04", "F 5.06 -2.17 3.22", "F 3.20 -2.30 4.32", "H 1.47 1.76 3.64", "H 2.90 2.18 2.66", "H 1.22 2.45 2.08", "H 3.93 0.01 2.49", "H 1.09 -1.66 2.24"], "nearest_atoms_of_the_slab": ["Ru 0.00 0.00 0.00", "Ru 1.33 2.41 -0.05", "Ru 1.33 -2.39 -0.11", "Ru 3.97 -2.31 0.03", "Ru 2.72 0.07 -0.04", "Ru 5.41 0.04 -0.08", "Ru 4.06 2.38 -0.09", "Ru 2.69 -4.70 -0.08", "Ru -0.02 4.72 -0.07", "Ru -1.38 2.35 -0.07", "Ru 2.68 4.71 -0.07", "Ru -1.42 -2.33 -0.07", "Ru -0.03 -4.68 -0.08", "Ru 6.71 -2.32 -0.06"]}}, "as_the_other_functionals_relaxed_it": {"rev-vdW-DF2": {"lattice_longer_by_percent": 0.5, "bond_from_its_C_to_Ru_ang": 2.2}, "vdW-DF2": {"lattice_longer_by_percent": 3.6, "binding": "2 of its C are each bonded to 1 Ru of the surface; 2 of its O are each bonded to 1 Ru of the surface.", "bond_from_its_C_to_Ru_ang": 2.27}}, "orbital_levels_from_the_vacuum_eV": {"about": "An empty level within 1.2 eV of the vacuum is left out.", "r²SCAN+rVV10": {"free_adsorbate": {"highest_filled": -6.91, "lowest_empty": -2.94}}}, "runs_below": "They are those on the slab with its adsorbate, and any that ran out of memory. The references' had like inputs, and are left out with their warnings. The first steps were stopped after six on purpose, which the DFT code can call a failure.", "run_times": ["relaxations with a learned potential, and not DFT (79 atoms): 49 s on one shared H100.", "search for poses with the learned potential PET-MAD-S 1.6.0 and D3 (79 atoms): 826 s on 16 vCPUs (Intel Xeon).", "r²SCAN+rVV10 first steps from several poses in the DFT code, 3 runs (79 atoms): 179 to 911 s each on 8 vCPUs (AMD EPYC).", "r²SCAN+rVV10 relaxation, 3 runs (79 atoms): 193 to 293 s each on 8 vCPUs (AMD EPYC).", "r²SCAN+rVV10 single point, 2 runs (79 atoms): 339 to 590 s each on 8 vCPUs (AMD EPYC).", "rev-vdW-DF2 relaxation (79 atoms): 177 s on 8 vCPUs (AMD EPYC).", "rev-vdW-DF2 single point (79 atoms): 114 s on 8 vCPUs (AMD EPYC).", "vdW-DF2 relaxation (79 atoms): 268 s on 8 vCPUs (AMD EPYC).", "vdW-DF2 single point (79 atoms): 95 s on 8 vCPUs (AMD EPYC)."]}